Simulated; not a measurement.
{"formula": "AlRhO2", "space_group": "R-3m", "property": "magnetic ordering temperature, exchange couplings and magnons", "method": {"name": "r²SCAN linear response, with a classical Monte Carlo", "program": "The DFT code and UppASD 6.0.2"}, "notes": ["These values belong to the calculated collinear order, which may well not be the real one, and another order would have others.", "The spins are turned slightly, with all the electrons free to relax, and the energy is mapped on E = −Σ J e·e over pairs of unit vectors, so a positive J favours parallel spins.", "The Curie–Weiss temperature is much rougher than an ordering temperature, and can have the wrong sign where couplings compete.", "A coupling's neighbours are the number of such pairs that an atom of its first site has, on average.", "The remaining notes are on the crystal's structure and ground state.", "Without a U, r²SCAN can turn an insulating oxide or halide with moments into a metal.", "r²SCAN can give a metal moments that are too large, or that the real one lacks, and can choose the wrong order."], "caution": "Some of these results are doubtful; see the notes after them.", "structure": {"cell": {"a": 2.776, "c": 18.082}, "sites": [["Al", "3a", 0, 0, 0], ["Rh", "3b", 0, 0, 0.5], ["O", "6c", 0, 0, 0.3874]], "relaxed_in": "r²SCAN", "starting_structure": "a calculated one from the Alexandria database"}, "values": {"curie_temperature_K": 63, "mean_field_temperature_K": 120, "curie_weiss_temperature_K": 120, "model_keeps_the_order": true, "magnon_bandwidth_meV": 279, "mean_spins_with_what_they_induce_μB": {"Rh": 0.35}, "chief_couplings": [{"pair": "Rh–Rh", "distance_Å": 2.78, "neighbours": 6, "J_meV": 5.19}, {"pair": "Rh–Rh", "distance_Å": 6.24, "neighbours": 6, "J_meV": 0.19}, {"pair": "Rh–Rh", "distance_Å": 6.83, "neighbours": 6, "J_meV": -0.17}, {"pair": "Rh–Rh", "distance_Å": 7.34, "neighbours": 12, "J_meV": -0.49}, {"pair": "Rh–Rh", "distance_Å": 8.33, "neighbours": 6, "J_meV": 1.04}]}, "ground_state": {"method": "r²SCAN", "program": "dft", "energy_above_hull_meV_per_atom": 95, "magnetic_order": "ferromagnetic", "kind_of_order_is_decided_in_this_method": false}, "notes_on_the_results": {"notes": ["An oxide or a halide without a gap is often a false metal, whose couplings can be far from the real crystal's.", "In this calculation it is a metal.", "All of one atom's couplings add up to: Rh +31.0 meV. The model fades them out between 12 and 24 Å, and each sum is of the faded ones, though the chief couplings are given whole.", "This order isn't quite stable in the model, but cooling it in UppASD finds nothing that is lower by a thousandth of its energy. But the DFT code, with all the couplings that its k-mesh gives and none faded out, warned that the order is unstable. So it is doubtful that the order holds, though the model keeps it.", "In one direction its order has next to no stiffness, since its layers or chains are hardly coupled or since couplings cancel, and a lone layer or chain of such spins never quite orders. So the Monte Carlo's figure is only an estimate: the temperature at which the order spreads across the finite sample that was simulated, or across one of its layers. Whether and where the real crystal orders would depend on its anisotropy and on quantum fluctuations, which are left out. Couplings that oppose this order cancel 33% of those that favour it. The Monte Carlo's figure is sensitive to errors in that share.", "The magnons are from linear spin-wave theory without anisotropy, and the long waves depend too much on distant couplings to be settled. The higher magnons would be broadened by the electrons' spin flips. The model holds these small moments at a fixed size, so its magnons may be far off.", "The response is on a k-mesh of 2,700 points, with a smearing of 0.1 eV.", "Moments this small change their size as they turn, which the model leaves out, so the temperatures may be wrong by a factor of two or more.", "A metal's distant couplings converge slowly. In our test on 142 metals of up to 16 atoms, by the force theorem, a k-mesh 1.5 times as fine, with the couplings faded out by 36 Å, changed the mean-field temperature by a median 1%. It changed those stiffnesses and magnon speeds that we would give as values by a median 3%, and one in ten by over 14%, and it reversed the order's stability against small turns in 9 of the metals.", "The remaining notes are on the crystal's structure and ground state.", "The magnetic order is undecided, since the lowest states are too close to rank with confidence."]}, "run_times": {"this_property": ["r²SCAN single point (4 atoms, 432 k-points, spin-polarised, light settings): 7 s on 4 vCPUs (Intel Xeon).", "r²SCAN single point with exchange couplings (4 atoms, 2,700 k-points, spin-polarised): 3.9 min on 4 vCPUs (Intel Xeon).", "UppASD, classical Heisenberg Monte Carlo temperature scan with the model's ground state and spin waves (1 spin and 703 couplings per cell, supercells of some thousands of spins): 10 min on 4 vCPUs (AMD EPYC).", "Together these used 56 vCPU-minutes."]}}